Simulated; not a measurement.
{"fragment": "TiF4", "formula": "TiF4", "covered_by": "Ti*, 26 in the cell, or 19.0 a nm²", "face": "γ-TiAl(110)", "about": "Part of a network of reactions for the thermal atomic layer deposition of TiAl on itself. The slab was cut from the crystal at rev-vdW-DF2's lattice (a = 2.808, c = 4.064 Å), and is 8.4 Å thick, with its lowest 57% of atoms held and Al outermost. Its indices are those of the usual four-atom cell, whose a is √2 times that one. In rev-vdW-DF2 it had the lowest surface energy, by only 1 to 3%, of 8 endings of 5 low-index faces that aren't polar, each in its smallest cell, at chemical potentials midway between those of the film's equilibria with its two neighbouring solids. In rev-vdW-DF2's tests of this slab with Cl, CO and an adatom, a finer k-mesh than the energies' moved an energy of adsorption by up to 0.02 eV (1.3%), a wider cell (where the site was the same) by 0.02 eV (1.4%), and more held layers by 0.09 eV (6.0%), where the percentages are of those energies' mean size. The film is taken to be this form of the crystal, though it may grow in another, or be amorphous. The clean slab has no moment in rev-vdW-DF2, but r²SCAN+rVV10 has a magnetic state that is 5 meV an atom lower, which isn't used.", "method": "Plane-wave PAW DFT in our DFT code. rev-vdW-DF2 made the structures and vibrations, from starts that learned potentials proposed, and r²SCAN+rVV10, optB88-vdW and RPBE are single points on those structures. optB88-vdW is close kin to rev-vdW-DF2, so their agreement shows little. RPBE has no dispersion, so it binds large fragments too weakly, to the slab and to each other. A star marks what is adsorbed. Energies are electronic, with no zero-point energy unless they say so. PET-MAD ran with D3 dispersion. The slab is Al48Ti36, with its lowest 48 atoms held, in a cell of 1.37 nm² by 27.5 Å, with a dipole correction. Its k-mesh is 2×2 shifted for structures and 3×3 for energies, which are extrapolated from a Gaussian smearing of 0.2 eV. Each energy had a search for lower electronic states. rev-vdW-DF2's also tested for a magnet, and the other methods have spin only where it found one. In a bond or a structure the slab's atoms are marked (s) and the layer's (l), and z is from the slab's highest atom under the layer alone. Atoms count as bonded within 1.22 times the sum of their covalent radii plus 0.1 Å, and hollows of different stacking aren't told apart. Wavenumbers are with the slab held still, so by the reduced mass the stretch of a bond to one of its atoms is too low, by up to about half where that atom is much the lighter. The layer is held still too, so the stretch of a heavy atom's bond to one of its light atoms can be several times too low. The layer serves as the surface. Its atoms stay near their places in the lowest arrangement found in which all touch the slab, and none of the slab's moves by over about 1.8 Å. Each energy is taken against that layer alone. Whatever the equation names is added to the whole layer. Whether such a layer would form, or last at a process's temperature, isn't tested here.", "the_layer_alone_in_rev-vdW-DF2": {"copies_by_their_bonds": {"Ti to 4 Al and 1 Ti": 12, "Ti to 1 Al": 10, "Ti to 2 Al": 4}, "contacts_of_bonding_length_between_copies": {"Ti–Ti": 82}}, "known_errors": ["Against 9 binding energies of H, O and small molecules on Ru, Rh and Ir, derived from measurements, the mean absolute error was 0.33 eV (29% of the mean size) in rev-vdW-DF2, 0.49 (43%) in r²SCAN+rVV10, 0.33 (29%) in optB88-vdW and 0.29 (25%) in RPBE. In rev-vdW-DF2, all of them were too strong. RPBE's error is mostly that of NH₃ and two alkanes, which it binds too weakly or not at all. In rev-vdW-DF2, 7 differences between them of over 0.2 eV (0.61 on average) were 25% off, and 100% had the right sign. So rev-vdW-DF2 missed our pass mark (0.2 eV and 25%, with differences under 50% off and 85% right in sign). Trends between faces are barely tested. No measured case had a halogen, a precursor or a large ligand, or was on Mo or a compound.", "In all 26 whole reactions that were checked against tabulated enthalpies (of metal halides, carbonyls and RuO₄), all four methods put the way from the gaseous precursor to the film too far uphill, by a mean 1.6 to 1.9 eV a molecule (47% to 57% of the mean size). Their spread doesn't show this error, and how it's shared among the steps is unknown.", "That check is of clean faces. Among spectators only two values were checked, water's binding among O on Ru and CO's barrier to burning among O on Rh (with 0.44 of a layer, against the measured 0.5), and the mean absolute error was 0.18 eV (20% of the mean size) in rev-vdW-DF2, 0.33 (37%) in r²SCAN+rVV10, 0.18 (21%) in optB88-vdW and 0.27 (30%) in RPBE. These are too few for a pass.", "A lower arrangement may exist. A fragment that is no step's reactant has seldom had such a start.", "Of 161 random states and tops on covered faces, a search twice as long from another seed found one lower by over 0.1 eV for 29 (18%), by 1.12 eV at most, and only a higher one for 25. It found one for 1 of the 2 that had none.", "In 14 random cases with no spin in the narrower cells, VASP's r²SCAN+rVV10 gave the saddles' heights over their two ends within 0.008 eV of this program's on average (1.0% of their mean size), and 0.04 eV at worst."], "search": "The learned potential PET-MAD relaxed 112 starts, and then 96 changes to the lowest. The starts brought the free molecule down onto the layer, and as that could bond its centre to the surface, 72 more were docked. Another learned potential relaxed the lowest again, with more starts. DFT relaxed 4 of the proposed structures.", "reaction": "TiF4(g) → TiF4*", "its_energy_eV": {"covered": {"r²SCAN+rVV10": -7.14, "optB88-vdW": -6.37, "RPBE": -4.81, "signs": "agree"}, "clean": {"rev-vdW-DF2": -2.5, "r²SCAN+rVV10": -2.9, "optB88-vdW": -2.66, "RPBE": -1.49}}, "rise_from_the_clean_face_eV": {"r²SCAN+rVV10": -4.24, "RPBE": -3.32, "signs": "agree"}, "in_rev-vdW-DF2": {"bonded": "Ti to 8 Ti; F to 2 Ti (×4)", "bonded_on_the_clean_face": "Ti to 4 Al and 1 Ti; F to 1 Al (×4)", "bonds_to_the_slab_Å": {"Ti1–Ti(l)": [2.82, 2.82, 2.82, 2.82, 3.29, 3.29, 3.4, 3.4], "F2–Ti(l)": [2.09, 2.13], "F3–Ti(l)": [2.09, 2.13], "F4–Ti(l)": [2.08, 2.23], "F5–Ti(l)": [2.08, 2.24]}, "own_bonds_Å": {"Ti1–F2": 2.16, "Ti1–F3": 2.16, "Ti1–F4": 2.07, "Ti1–F5": 2.07}, "bader_charge_e": "not given, as its basins were doubtful", "work_function_eV": {"the_layer_alone": 3.67, "with_it": 3.69}, "wavenumbers_cm-1": "114 150 166 174 178 202 249 250 273 307 320 327 344 359 392", "structure_Å": "Ti1 0.00 0.00 3.06; F2 -1.66 1.25 3.63; F3 1.66 -1.25 3.63; F4 1.47 1.30 3.72; F5 -1.47 -1.30 3.72; Ti(l) -0.01 1.37 0.59; Ti(l) 1.74 2.65 2.16; Ti(l) -2.73 -0.07 2.34; Ti(l) 0.01 -1.37 0.59; Ti(l) 2.73 0.07 2.34; Ti(l) -1.74 -2.64 2.16; Ti(l) 1.94 -2.61 2.07; Ti(l) -1.94 2.62 2.07"}, "doubts": ["Some of these results are doubtful; see the notes after them."], "notes_on_the_results": {"doubts": ["TiF4* moves an atom of the slab or the layer by 1.09 Å, so it doesn't simply lie on the face as that was cut.", "On PET-MAD 30 of 112 starts of TiF4* broke up, so it may split as it lands. Its state is only the lowest that stayed whole."]}, "run_times": ["a search for a fragment's layers with the learned potential PET-MAD (112 atoms): 2,841 s on 16 vCPUs (AMD EPYC).", "anneals by molecular dynamics, and relaxations with a learned potential, and not DFT (110 atoms): 113 s on one shared H100.", "relaxations with a learned potential, and not DFT, 2 runs (110 to 115 atoms): 1 to 24 s each on one shared H100.", "rev-vdW-DF2 relaxation of a slab in our DFT code, 6 runs (110 to 115 atoms): 97 to 1,710 s each on 16 vCPUs (AMD EPYC, Intel Xeon).", "rev-vdW-DF2 single point on a slab in our DFT code, with a search for lower electronic states, 4 runs (110 to 115 atoms): 116 to 743 s each on 16 vCPUs (AMD EPYC, Intel Xeon).", "a search for a fragment's poses with the learned potential PET-MAD (115 atoms): 1,561 s on 16 vCPUs (AMD EPYC).", "r²SCAN+rVV10 single point on a slab in our DFT code, with a search for lower electronic states, 2 runs (110 to 115 atoms): 213 to 227 s each on 16 vCPUs (AMD EPYC).", "optB88-vdW single point on a slab in our DFT code, with a search for lower electronic states, 2 runs (110 to 115 atoms): 69 to 71 s each on 16 vCPUs (AMD EPYC).", "RPBE single point on a slab in our DFT code, with a search for lower electronic states, 2 runs (110 to 115 atoms): 55 to 75 s each on 16 vCPUs (AMD EPYC).", "rev-vdW-DF2 force constants of an adsorbate by finite differences in our DFT code (115 atoms): 484 s on 16 vCPUs (AMD EPYC)."]}